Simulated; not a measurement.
{"film": "amorphous In–Ga oxide (In:Ga = 2:1)", "defect": "two H in an oxygen vacancy", "method": "Plane-wave PAW DFT in VASP 6.6.1, with the potentials In_d, Ga_d_GW, Zn, O and H, at 450 eV, in a periodic amorphous cell of about 72 metal atoms, made self-consistent at the one k-point (¼, ¼, ¼). Each run begins with a rough one in PBEsol, which in a charged cell gives a BRMIX warning, as it starts from neutral atoms. Every run is a single point at a structure that r²SCAN relaxed in our DFT code, in a cell that a learned potential had quenched. A defect's structure is a minimum from a search about one site. It needn't be the lowest there, nor its charge the stable one. The cell has one defect for about 100 O, and a uniform background cancels any charge. Its O are matched to the perfect film's by the least movement, which also names any vacant site, and a distance from the defect is from the nearest of that site and its H. r²SCAN and LAK are meta-GGAs, and HSE06 is a screened hybrid. A quadrupole coupling, as NMR sees it, is C_Q = eQV_zz/h, where V_zz is the largest principal value in size of the electric field gradient at the nucleus, with the atoms at rest and no spin. η is that tensor's asymmetry, from 0 to 1, and near 1 the sign of C_Q means little. Q is 2.85783 for ²H, −25.58 for ¹⁷O, 772 for ¹¹⁵In, 107 for ⁷¹Ga and 122 for ⁶⁷Zn, in mb (Pyykkö, Mol. Phys. 116, 1328, 2018), the last good to 8%. The cores are frozen, so their polarisation is left out. The atoms described are any H, any hydroxyl's O, the nearest metal to any H on metal and, where electrons are trapped, the nearby metal or pair of metals whose spheres gain most s electrons in r²SCAN. Beside an H, those must also match the metals that hold the electrons in our DFT code. If that leaves no O or no metal, the most changed one is added, which is that within 4 Å whose 1s level the defect moves most, up or down. In, Ga and Zn count as bonded to O within 2.65, 2.35 and 2.5 Å, and to H within 2.45, 2.2 and 2.25, and H to O within 1.3. Sites with no such form, which can be most of them, give no value. Two sites that lead to one form count once, and a quantity is over those that have it in all its methods.", "film's_making": "The film is modelled by 8 cubic, periodic and stoichiometric cells of 180 atoms, with no surface and no hydrogen of their own. A learned potential cooled each from a melt, at 10 K/ps from 1,900 to 700 K, at no pressure. r²SCAN relaxed the cells to zero pressure, though a cube keeps a shear stress of about 1 GPa, and aged them: it put a vacancy (neutral, and +2) or a proton at each O, or a hydride beside each metal atom, relaxed, undid that and relaxed again, and kept any form that was over 0.04 eV lower with no O–O or metal–metal bond. A wider search can still find lower ones. A sputtered or ALD film isn't made so, and its structure may differ.", "known_errors": "Against PySCF's r²SCAN with all electrons in 11 small molecules, the gradients at In, Ga and Zn were on average 10 to 12% too small with the usual potentials, and 2 to 4% with semicore ones, which free the next s and p shells. With either they were about 4% too small at O, and 3% too large at H. In four cells of amorphous InGaZnO₄, semicore potentials raised In's by 10%, Ga's by 9% and Zn's by 4%. No value here is corrected for that. In five defects' cells with the usual potentials, a cutoff of 600 eV or four k-points moved an element's in r²SCAN by under 1% on average. No larger cell was tried, and no second code has repeated a film.", "lab_check": "Against seven measured couplings of Zn, Ga and O in crystalline oxides and hydroxides, r²SCAN's median miss was 20%, which misses our bar of 15%, LAK's 20% and HSE06's 18%. r²SCAN's were 20 to 26% too small at three Ga, 43% at the one Zn, and up to 17% too large at three O. With semicore potentials, which we tried afterwards, its median miss was 18%. We found none at In or H, or in a film.", "summary_of": "Quadrupole couplings", "density_g/cm³": 6.44, "cells": 8, "the size of ²H's C_Q at a hydroxyl's H at charge +2, in MHz": {"values": 8, "how_many_of_those_are_of_a_form_that": {"leaves a lasting rearrangement of the film": 2}, "mean": {"r²SCAN": 0.213, "LAK": 0.211, "HSE06": 0.214}, "standard_deviation": {"r²SCAN": 0.062, "LAK": 0.064, "HSE06": 0.063}, "least": {"r²SCAN": 0.142, "LAK": 0.138, "HSE06": 0.142}, "most": {"r²SCAN": 0.302, "LAK": 0.303, "HSE06": 0.304}}, "the size of ²H's C_Q at an H on metal at charge +2, in MHz": {"values": 8, "how_many_of_those_are_of_a_form_that": {"leaves a lasting rearrangement of the film": 2}, "mean": {"r²SCAN": 0.054, "LAK": 0.056, "HSE06": 0.056}, "standard_deviation": {"r²SCAN": 0.018, "LAK": 0.019, "HSE06": 0.019}, "least": {"r²SCAN": 0.031, "LAK": 0.033, "HSE06": 0.032}, "most": {"r²SCAN": 0.079, "LAK": 0.082, "HSE06": 0.081}}, "the size of ²H's C_Q at an H on metal at charge 0, in MHz": {"values": 16, "how_many_of_those_are_of_a_form_that": {"leaves a lasting rearrangement of the film": 4, "relaxes to another structure in HSE06": 2}, "mean": {"r²SCAN": 0.059, "LAK": 0.061, "HSE06": 0.06}, "standard_deviation": {"r²SCAN": 0.019, "LAK": 0.02, "HSE06": 0.019}, "least": {"r²SCAN": 0.03, "LAK": 0.031, "HSE06": 0.031}, "most": {"r²SCAN": 0.089, "LAK": 0.093, "HSE06": 0.09}, "mean_by_the_atom's_neighbours,_or_for_a_hydroxyl's_H_by_its_O's": {"In2 (5 values)": {"r²SCAN": 0.042, "LAK": 0.044, "HSE06": 0.044}, "InGa (8 values)": {"r²SCAN": 0.07, "LAK": 0.073, "HSE06": 0.072}}}, "the size of ¹¹⁵In's C_Q at the nearest metal to an H on metal at charge 0, in MHz": {"values": 7, "how_many_of_those_are_of_a_form_that": {"leaves a lasting rearrangement of the film": 2, "relaxes to another structure in HSE06": 1}, "mean": {"r²SCAN": 191, "LAK": 189, "HSE06": 199}, "standard_deviation": {"r²SCAN": 107, "LAK": 105, "HSE06": 111}, "least": {"r²SCAN": 111, "LAK": 111, "HSE06": 120}, "most": {"r²SCAN": 422, "LAK": 416, "HSE06": 439}, "mean_by_the_atom's_neighbours,_or_for_a_hydroxyl's_H_by_its_O's": {"4 O and 1 H (3 values)": {"r²SCAN": 244, "LAK": 242, "HSE06": 253}, "5 O and 1 H (4 values)": {"r²SCAN": 151, "LAK": 150, "HSE06": 159}}}, "the size of ¹⁷O's C_Q at a hydroxyl's O at charge +2, in MHz": {"values": 8, "how_many_of_those_are_of_a_form_that": {"leaves a lasting rearrangement of the film": 2}, "mean": {"r²SCAN": 5.49, "LAK": 5.59, "HSE06": 5.54}, "standard_deviation": {"r²SCAN": 0.97, "LAK": 0.91, "HSE06": 1.02}, "least": {"r²SCAN": 3.33, "LAK": 3.69, "HSE06": 3.27}, "most": {"r²SCAN": 6.54, "LAK": 6.89, "HSE06": 6.47}}, "the size of ¹⁷O's C_Q at the most changed O within 4 Å at charge 0, in MHz": {"values": 8, "how_many_of_those_are_of_a_form_that": {"leaves a lasting rearrangement of the film": 2, "relaxes to another structure in HSE06": 1}, "mean": {"r²SCAN": 3.54, "LAK": 3.33, "HSE06": 3.7}, "standard_deviation": {"r²SCAN": 1.46, "LAK": 1.34, "HSE06": 1.52}, "least": {"r²SCAN": 1.59, "LAK": 1.58, "HSE06": 1.67}, "most": {"r²SCAN": 5.56, "LAK": 5.25, "HSE06": 5.74}}, "the size of ⁷¹Ga's C_Q at the nearest metal to an H on metal at charge +2, in MHz": {"values": 5, "how_many_of_those_are_of_a_form_that": {"leaves a lasting rearrangement of the film": 2}, "mean": {"r²SCAN": 19.4, "LAK": 19.4, "HSE06": 20.3}, "standard_deviation": {"r²SCAN": 4.2, "LAK": 4.2, "HSE06": 4.5}, "least": {"r²SCAN": 13.2, "LAK": 13.1, "HSE06": 13.7}, "most": {"r²SCAN": 23.4, "LAK": 23.4, "HSE06": 24.7}}, "the size of ⁷¹Ga's C_Q at the nearest metal to an H on metal at charge 0, in MHz": {"values": 9, "how_many_of_those_are_of_a_form_that": {"leaves a lasting rearrangement of the film": 2, "relaxes to another structure in HSE06": 1}, "mean": {"r²SCAN": 18.5, "LAK": 18.6, "HSE06": 19.0}, "standard_deviation": {"r²SCAN": 9.0, "LAK": 8.9, "HSE06": 9.1}, "least": {"r²SCAN": 6.9, "LAK": 7.1, "HSE06": 7.1}, "most": {"r²SCAN": 35.3, "LAK": 35.4, "HSE06": 36.2}, "mean_by_the_atom's_neighbours,_or_for_a_hydroxyl's_H_by_its_O's": {"3 O and 1 H (5 values)": {"r²SCAN": 18.0, "LAK": 18.0, "HSE06": 18.4}, "4 O and 1 H (4 values)": {"r²SCAN": 19.3, "LAK": 19.4, "HSE06": 19.8}}}}